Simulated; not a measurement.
{"formula": "La2Ni3GaSi4", "space_group": "P-4m2", "property": "electric field gradients and quadrupole couplings", "method": {"name": "r²SCAN", "program": "our DFT code", "known_error": "In our tests on 74 crystals, 83 quadrupole couplings of various elements lay typically 10% from the measured ones, and within 25% four times in five, though small ones can be far off."}, "notes": ["The gradients are for atoms at rest. Vzz is the tensor's principal value of largest size. A coupling is the size of eQVzz/h, for the isotope's tabulated quadrupole moment Q (Stone, IAEA, INDC(NDS)-0833, 2021). A site's number counts its element's sites in the structure's order."], "caution": "Some of these results are doubtful; see the notes after them.", "structure": {"cell": {"a": 4.098, "c": 9.878}, "sites": [["La", "2g", 0, 0.5, 0.2579], ["Ni", "1a", 0, 0, 0], ["Ni", "2g", 0, 0.5, 0.6163], ["Ga", "1b", 0.5, 0.5, 0], ["Si", "1c", 0.5, 0.5, 0.5], ["Si", "1d", 0, 0, 0.5], ["Si", "2g", 0, 0.5, 0.8581]], "relaxed_in": "r²SCAN", "starting_structure": "a guess, made by putting other elements into a known structure and scaling its cell"}, "values": {"sites": {"La": {"Vzz_1e21_V_per_m2": 6.3, "asymmetry": 0.79, "isotope": "139La", "quadrupole_coupling_size_MHz": 31.4, "highest_NQR_line_MHz": 6.28}, "Ni1": {"Vzz_1e21_V_per_m2": -2.16, "asymmetry": 0.0, "isotope": "61Ni", "quadrupole_coupling_size_MHz": 8.46, "highest_NQR_line_MHz": 4.23}, "Ni2": {"Vzz_1e21_V_per_m2": -0.57, "asymmetry": 0.4, "isotope": "61Ni", "quadrupole_coupling_size_MHz": 2.24, "highest_NQR_line_MHz": 1.15}, "Ga": {"Vzz_1e21_V_per_m2": -4.94, "asymmetry": 0.0, "Vzz_axis": "along c", "isotope": "69Ga", "quadrupole_coupling_size_MHz": 20.4, "highest_NQR_line_MHz": 10.2}, "Si1": {"Vzz_1e21_V_per_m2": -3.9, "asymmetry": 0.0}, "Si2": {"Vzz_1e21_V_per_m2": -4.1, "asymmetry": 0.0}, "Si3": {"Vzz_1e21_V_per_m2": 1.69, "asymmetry": 0.88}}}, "ground_state": {"method": "r²SCAN", "program": "our DFT code", "energy_above_hull_meV_per_atom": 9, "magnetic_order": "none"}, "notes_on_the_results": {"notes": ["By Löwdin's projections, Ga's p orbital along the axis of Vzz holds 0.80 electrons, and the two across it 0.77 each on average. These counts move charge from anions to cations, so they compare only between sites with like neighbours, and to about 0.03 electron. In our tests an imbalance of under 0.2 electron followed the gradient poorly.", "The gradient at Ni1 and Ni2 is less sure than the known error says. In our repeats of gradients over 0.3 × 10²¹ V/m² that passed our other checks, our DFT code's and VASP's sizes differed by over a quarter at 17 of 48 sites of Ni and 12 of 44 of Ir, against 4% of all others.", "At La, Ni1, Ni2, Si1, Si2 and Si3, a coarser mesh of k-points may change the gradient by up to a quarter, or by 0.04 × 10²¹ V/m² where it is small.", "Where the asymmetry is near 1, Vzz's sign and axis say little."]}, "run_times": {"this_property": ["Our DFT code, r²SCAN single point with electric field gradients (10 atoms, 2,352 k-points): 31 s on 16 vCPUs (AMD EPYC).", "Our DFT code, r²SCAN single point with electric field gradients (10 atoms, 1,152 k-points): 51 s on 4 vCPUs (AMD EPYC).", "Our DFT code, r²SCAN single point (10 atoms, 576 k-points): 33 s on 4 vCPUs (AMD EPYC).", "Together these used 14 vCPU-minutes."]}}